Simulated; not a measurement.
{"formula": "MgPtIrO6", "space_group": "P-31c", "property": "magnetic ordering temperature, exchange couplings and magnons", "method": {"name": "r²SCAN linear response, with a classical Monte Carlo", "program": "The DFT code and UppASD 6.0.2"}, "notes": ["These values belong to the calculated collinear order, which may well not be the real one, and another order would have others.", "The spins are turned slightly, with all the electrons free to relax, and the energy is mapped on E = −Σ J e·e over pairs of unit vectors, so a positive J favours parallel spins.", "The model leaves out anisotropy, which can hold a collinear order against a small gain.", "The Curie–Weiss temperature is much rougher than an ordering temperature, and can have the wrong sign where couplings compete.", "A coupling's neighbours are the number of such pairs that an atom of its first site has, on average.", "With the same couplings, quantum spins S would have mean-field and Curie–Weiss temperatures (S + 1)/S times as large as these classical ones.", "The values leave out spin–orbit coupling.", "The remaining notes are on the crystal's structure and ground state.", "The ground state's band edges weren't searched for again with spin–orbit coupling, so its gap with that may be too wide. The ground state's two gaps alone don't show whether spin–orbit coupling has inverted the bands.", "With spin–orbit coupling a gap in r²SCAN is usually too narrow, unless the bands are inverted, so it needn't be nearer the real one than the gap without.", "The magnetic orders were compared without spin–orbit coupling, which is strong on Ir, and can change which is lowest.", "r²SCAN can choose the wrong magnetic order, or give one to a crystal that really has none."], "caution": "Some of these results are doubtful; see the notes after them.", "structure": {"cell": {"a": 5.107, "c": 8.853}, "sites": [["Mg", "2b", 0, 0, 0], ["Pt", "2c", "1/3", "2/3", 0.25], ["Ir", "2d", "2/3", "1/3", 0.25], ["O", "12i", 0.009, 0.3536, 0.6313]], "relaxed_in": "r²SCAN", "starting_structure": "a calculated one from the Alexandria database"}, "values": {"neel_temperature_K": null, "mean_field_temperature_K": null, "curie_weiss_temperature_K": -104, "model_keeps_the_order": false, "magnon_bandwidth_meV": null, "mean_spins_with_what_they_induce_μB": {"Ir": 2.89}, "chief_couplings": [{"pair": "Ir–Ir", "distance_Å": 5.11, "neighbours": 4, "spins": "opposed", "J_meV": -4.35}, {"pair": "Ir–Ir", "distance_Å": 5.11, "neighbours": 2, "spins": "parallel", "J_meV": -1.26}, {"pair": "Ir–Ir", "distance_Å": 5.32, "neighbours": 2, "spins": "opposed", "J_meV": -0.87}, {"pair": "Ir–Ir", "distance_Å": 5.32, "neighbours": 2, "spins": "opposed", "J_meV": -0.47}, {"pair": "Ir–Ir", "distance_Å": 5.32, "neighbours": 2, "spins": "parallel", "J_meV": 0.2}, {"pair": "Ir–Ir", "distance_Å": 7.37, "neighbours": 4, "spins": "parallel", "J_meV": -0.8}, {"pair": "Ir–Ir", "distance_Å": 7.37, "neighbours": 2, "spins": "parallel", "J_meV": 0.01}, {"pair": "Ir–Ir", "distance_Å": 8.85, "neighbours": 2, "spins": "parallel", "J_meV": -0.25}, {"pair": "Ir–Ir", "distance_Å": 8.85, "neighbours": 6, "spins": "67% opposed", "J_meV": 0.02}, {"pair": "Ir–Ir", "distance_Å": 8.97, "neighbours": 12, "spins": "67% opposed", "J_meV": {"from": -0.12, "to": -0.03}}]}, "ground_state": {"method": "r²SCAN", "program": "dft", "energy_above_hull_meV_per_atom": 75, "magnetic_order": "antiferromagnetic", "kind_of_order_is_decided_in_this_method": null}, "notes_on_the_results": {"notes": ["In this calculation it is an insulator, with a gap of 0.42 eV. That is judged on a k-mesh, between whose points so narrow a gap may close. The moment on O (0.21 μB) counts as induced, and not as a spin. Induced moments are by Hirshfeld's partitioning.", "All of one atom's couplings add up to: Ir +14.3 meV. In such a sum each counts as positive where it favours this order. The model fades them out between 7 and 14 Å, and each sum is of the faded ones, though the chief couplings are given whole. Pairs that the crystal's symmetry relates have different couplings in this order, which no Heisenberg model on a rigid lattice would give. One cause may be that the order strains the cell, so that the pairs' lengths differ from those listed by up to 0.02 Å. The couplings are therefore averaged, and then add up to: Ir +4.19 meV. In the model, parallel spins lie 16 meV per spin above this order, with the structure held.", "Cooled in UppASD, the model ends in a spiral or canted state, 2.9 meV per spin below this order. That gain is 58.5% of the cooled state's energy. In that state the Ir–Ir pairs at 5.11 Å that are parallel in this order have a mean cosine of −0.14, and the Ir–Ir pairs at 5.11 Å that are opposed in this order have a mean cosine of −0.65. That is for the averaged couplings. With those that were calculated, a small turn lowers this order's energy.", "In a classical Monte Carlo (UppASD) the cooled state orders at 14 K, against 39 K in mean field. Since that state isn't the collinear order that was calculated, neither of its temperatures is given as a value. Couplings from small turns may not hold so far from the calculated order, so they suggest only that turning some spins would lower it.", "The response is on a k-mesh of 64 points, with a smearing of 0.05 eV.", "The remaining notes are on the crystal's structure and ground state.", "Whether the kind of order is decided isn't given, since it didn't pass our checks.", "In its magnetic order, a distortion strains the crystal by up to 0.3%, which is averaged out in the structure that is given.", "Without a U, the gap in r²SCAN of a compound with moments on an open d shell can be several times too narrow."]}, "run_times": {"this_property": ["r²SCAN single point (36 atoms, 45 k-points, spin-polarised, light settings): 14 s on 16 vCPUs (AMD EPYC).", "r²SCAN single point with exchange couplings (36 atoms, 64 k-points, spin-polarised): 40 min on 16 vCPUs (Intel Xeon).", "UppASD, classical Heisenberg Monte Carlo temperature scan with the model's ground state (4 spins and 256 couplings per cell, supercells of some thousands of spins): 3.3 min on 2 vCPUs (AMD EPYC).", "Together these used 11 vCPU-hours."]}}